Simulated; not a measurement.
{"formula": "CrH", "space_group": "P6_3/mmc", "property": "the elastic constants, and the bulk, shear and Young's moduli", "method": {"name": "small strains, starting from the crystal as relaxed in r²SCAN", "program": "our DFT code", "run_in": "r²SCAN", "as_run": ["The moduli are worked out from a single magnetic domain's constants, which have less symmetry than the printed average.", "Our DFT code strained the relaxed crystal, in r²SCAN."], "in_general": "The cell is strained slightly along each independent direction, its atoms are relaxed, and the elastic constants are read from the stresses, in the ground state's own method and magnetic order. The moduli are Hill's means for a dense polycrystal at 0 K. They say how a perfect crystal gives at first, and nothing of when it yields or breaks. Our DFT code, VASP or ABINIT gives the forces and stresses, and our own scripts fit the constants to them. Outside our DFT code they also relax the atoms, and they correct VASP's stress for its cutoff."}, "notes": ["Our DFT code strained the relaxed crystal, in r²SCAN."], "structure": {"cell": {"a": 2.814, "c": 4.538}, "sites": [["Cr", "2c", "1/3", "2/3", 0.25], ["H", "2a", 0, 0, 0]], "relaxed_in": "r²SCAN", "starting_structure": "a calculated one from the Alexandria database"}, "values": {"bulk_modulus_in_GPa": 84, "shear_modulus_in_GPa": 93, "Young's_modulus_in_GPa": 204}, "notes_on_the_results": {"notes": ["Elastic constants in GPa (atoms relaxed under strains of about 2%, x along a and y in the plane of a and b, averaged over magnetic domains): C₁₁ = 206, C₁₂ = 4.4, C₁₃ = 34.6, C₃₃ = 197, C₄₄ = 109.", "A polycrystal, by Hill's mean: bulk modulus 83.9 GPa, shear modulus 93.3 GPa, Young's modulus 204 GPa, Poisson's ratio 0.09. The moduli are worked out from a single magnetic domain's constants, which have less symmetry than the printed average."]}, "run_times": {"this_calculation": ["Our DFT code, r²SCAN relaxation in a fixed cell for the elastic constants, 7 runs (8 atoms, 5,040 k-points, spin-polarised): from 62 s (2 steps) to 3.7 min (3 steps) on 16 vCPUs, summing to 14 min."]}}